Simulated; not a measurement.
{"title": "an adsorbed TiF₃ taking F from the terrace, and leaving as TiF₄, on Ti(0001) with 9 F on the cell's terrace", "sort": "a metal adatom's uptake of a ligand, and its desorption", "process": "chemical etching, by neutral molecules or atoms in a vacuum, with no ions, light or solvent", "equation": "*TiF₃ + *F → TiF₄(g)", "notation": "A star marks an atom or group that is bound to the metal, and (g) one molecule in the gas. The adatom is written with every ligand that touches it, whether or not that also touches the terrace.", "surface": "Ti(0001), with one Ti adatom as *TiF₃, and 9 further F on the terrace in each cell (7.6 per nm²). A learned potential relaxed 240 arrangements, and DFT 3 of the lowest that have just those ligands on the adatom, a further F near it and a whole terrace. The lowest that kept those ligands and the terrace in DFT is used, and another form may be lower.", "series": [{"series": "A metal's adatom takes a ligand from the terrace and desorbs (the element that it takes: F; the atoms of that element that it already has: 3; its other ligands, which are O atoms: 0; the atoms of that element on the cell's terrace: 9)", "what_changes": "the metal and its face", "here": "Ti on Ti(0001)"}, {"series": "A metal's adatom takes a ligand from the terrace and desorbs (the metal and its face: Ti on Ti(0001); the element that it takes: F; its other ligands, which are O atoms: 0; the atoms of that element on the cell's terrace: 9)", "what_changes": "the atoms of that element that it already has", "here": 3}, {"series": "A metal's adatom takes a ligand from the terrace and desorbs (the metal and its face: Ti on Ti(0001); the element that it takes: F; the atoms of that element that it already has: 3; its other ligands, which are O atoms: 0)", "what_changes": "the atoms of that element on the cell's terrace", "here": 9}], "method": {"slab": "The slab was cut from the bulk crystal, with 4 atomic layers. The lowest 2 are held at the bulk's places. For this record DFT relaxed all but the 32 held atoms of the slab's 77 (Ti₆₅F₁₂), in a periodic cell of 11.71 by 11.71 Å at 120° (1.19 nm²) that is 22.5 Å high.", "dft": "Plane-wave PAW DFT, with a cutoff of 570 eV (around which the plane waves fade out), a 3×3 mesh of k-points centred on Γ, Gaussian smearing of 0.2 eV and a dipole correction. Each gas is one molecule in a box, at the same cutoff. Structures were converged on r²SCAN+rVV10's own forces, to 0.03 eV/Å unless a doubt says otherwise, by our optimiser, in which a learned potential only chooses the next point. Each energy is then a single point with a search for lower electronic states, magnetic ones included. That search keeps the metal's magnetic order.", "search": "Paths were searched with the potential PET-MAD (PET-MAD-S 1.6, learned from r²SCAN without spin), with D3(BJ) added. From 8 choices of reacting atoms it relaxed 386 poses with the bonds half made, tried to climb from 21 of them to saddles, and drove the bonds from 40 other starts, and found 61 paths, repeats included. The choices were of these sorts: with F pulled along the terrace; with F pulled off the terrace. 8 of the lowest paths were then tried in DFT. The record gives the lowest, preferring those without side reactions. Each saddle has a negative curvature in DFT, and was followed down on both sides. A lower path, or another reaction altogether, may exist. Beside those counts, a second search from 56 new starts, with another learned potential, offered DFT two further paths. Lastly, a learned potential tried 245 hops, turns and uptakes, in search of a lower route, with any minima that the terrace's symmetry or an exchange of like atoms relates taken as one. That gave none that DFT confirmed as clearly lower.", "zero_point_terms": "They are harmonic, from the vibrations of 15 atoms at and around the reacting bonds, with all the others held.", "warnings": "The optimiser's points go through the program's interface for dynamics, which can warn of a trajectory's energy whenever the search jumps to an unrelated structure. A real change of electronic state at a given structure shows against its single point, and is then listed as a doubt."}, "known_errors": ["This sort of step hasn't been checked against measurements. In a related check of 14 measured bonds of H, O, Cl and I atoms to metals, r²SCAN+rVV10 overbound by a mean 12% (28% in the four with a halogen), where RPBE erred by 5%.", "In 25 such steps whose site and path were searched again, from other seeds and harder, the barrier moved by a mean 0.09 eV (16%). It fell by 0.1 to 0.2 eV in four, and rose by 0.1 to 0.5 eV in six. ", "Energies are electronic ones, extrapolated to no smearing, with no zero-point, thermal or entropy terms and no spin–orbit coupling. They hold for this slab and coverage, and the slab's size wasn't varied for this case.", "The adatom stands for one that a step edge, an ion or earlier etching has supplied, and the cost of making it isn't included. Real metals often etch through a thicker reacted layer, or as dimers and trimers, which weren't calculated."], "reacting_bonds": {"mechanism_searched": "The adatom binds one more F, which may also stay bound to the terrace. The path ends at the adsorbed TiF₄, if that has a minimum, and the desorption is then given only as an energy.", "bonds_to_form": ["Ti65–F70"], "bonds_free_to_break_or_stay": ["Ti58–F70", "Ti57–F70", "Ti62–F70"]}, "outcome": "One saddle was found on the path. The step's largest rise is from the surface before the step to the products apart. The barrier counts from before a move of 1.4 Å to the path's start, whose own saddle wasn't located. At the path's end the new ligand is on 2 terrace atoms.", "values": [{"quantity": "barrier", "definition": "The energy of the saddle less that of the surface before the step.", "eV": {"r²SCAN+rVV10": 0.87, "rev-vdW-DF2": 0.84, "RPBE": 0.9}, "agreement": "The slab's 2 methods with dispersion span 0.03 eV, or 3% of r²SCAN+rVV10's value.", "zero_point_term_to_add_eV": {"r²SCAN+rVV10": -0.01}}, {"quantity": "reverse barrier", "definition": "The energy of the saddle less that of the path's end.", "eV": {"r²SCAN+rVV10": 0.39, "rev-vdW-DF2": 0.43, "RPBE": 0.52}, "agreement": "The slab's 2 methods with dispersion span 0.04 eV, or 10% of r²SCAN+rVV10's value.", "zero_point_term_to_add_eV": {"r²SCAN+rVV10": 0.0}}, {"quantity": "largest rise", "definition": "Each method's own largest rise from one state to a later one, between the reactants and the products, among the states that it calculated. In r²SCAN+rVV10 it's from the surface before the step to the products apart.", "eV": {"r²SCAN+rVV10": 4.45, "rev-vdW-DF2": 3.86, "RPBE": 2.22}, "agreement": "The slab's 2 methods with dispersion span 0.59 eV, or 13% of r²SCAN+rVV10's value.", "zero_point_term_to_add_eV": {"r²SCAN+rVV10": -0.01}}, {"quantity": "reaction energy", "definition": "The energy of the products apart less that of the surface before the step. It's negative where the step releases energy. The surface after is the lowest of 3 relaxed forms.", "eV": {"r²SCAN+rVV10": 4.45, "rev-vdW-DF2": 3.86, "RPBE": 2.22}, "zero_point_term_to_add_eV": {"r²SCAN+rVV10": -0.01}}, {"quantity": "reaction energy before anything leaves", "definition": "The energy of the path's end less that of the surface before the step. The path's end may not be the adsorbed product's lowest form.", "eV": {"r²SCAN+rVV10": 0.47, "rev-vdW-DF2": 0.41, "RPBE": 0.38}, "zero_point_term_to_add_eV": {"r²SCAN+rVV10": -0.01}}, {"quantity": "desorption energy of what leaves", "definition": "The energy of the products apart less that of the path's end. It includes the surface's relaxation afterwards, and no barrier to it was searched for. The path's end may not be the adsorbed product's lowest form.", "eV": {"r²SCAN+rVV10": 3.98, "rev-vdW-DF2": 3.45, "RPBE": 1.84}, "zero_point_term_to_add_eV": {"r²SCAN+rVV10": 0.0}}], "rate_constants": {"about": "log₁₀ of rates in s⁻¹ over one saddle at one site, by harmonic transition-state theory. Each takes its method's energies, and r²SCAN+rVV10's quantum vibrations of the atoms that the zero-point terms cover, with those under 50 cm⁻¹ raised to that. The spread is that of the methods with dispersion. It isn't the whole error, since tunnelling, other paths, anharmonic motion and the other atoms' entropy are left out. None is given where a barrier is too low for the theory, or from a molecule that the method binds by under 3kT. They haven't been checked against measurements, and aren't rates of growth or etching.", "tables": [{"of": "From the surface before the step over the saddle. The products lie above this saddle, so the whole step can be far slower.", "rates": [{"celsius": 25, "log10_per_second": {"r²SCAN+rVV10": -1.8, "rev-vdW-DF2": -1.3, "RPBE": -2.3}, "spread_in_decades": 0.5}, {"celsius": 250, "log10_per_second": {"r²SCAN+rVV10": 4.5, "rev-vdW-DF2": 4.8, "RPBE": 4.2}, "spread_in_decades": 0.3}, {"celsius": 600, "log10_per_second": {"r²SCAN+rVV10": 7.9, "rev-vdW-DF2": 8.0, "RPBE": 7.7}, "spread_in_decades": 0.1}]}, {"of": "Backwards from the path's end over the saddle.", "rates": [{"celsius": 25, "log10_per_second": {"r²SCAN+rVV10": 5.8, "rev-vdW-DF2": 5.1, "RPBE": 3.7}, "spread_in_decades": 0.7}, {"celsius": 250, "log10_per_second": {"r²SCAN+rVV10": 8.6, "rev-vdW-DF2": 8.2, "RPBE": 7.4}, "spread_in_decades": 0.4}, {"celsius": 600, "log10_per_second": {"r²SCAN+rVV10": 10.2, "rev-vdW-DF2": 9.9, "RPBE": 9.4}, "spread_in_decades": 0.3}]}]}, "notes": ["In the surface after the step the other adsorbed F atoms are in the lowest arrangement that was relaxed for this record, so the energies to the gas include their rearranging.", "A separate search found no form of the adsorbed product that lies more than 0.05 eV below the path's end in r²SCAN+rVV10.", "rev-vdW-DF2's values are less sure, since the program warned of the surface before the step, the saddle, the path's end and the surface after the step (unconfirmed state).", "In rev-vdW-DF2 the atoms' moments differ much from r²SCAN+rVV10's in the surface before the step, the saddle, the path's end and the surface after the step.", "In RPBE the atoms' moments differ much from r²SCAN+rVV10's in the surface before the step, the saddle, the path's end and the surface after the step."], "states": {"about": "All of these are r²SCAN+rVV10's, unless a key names another method. An atom's number is its place in the cell, and a bonded neighbour is any atom within about 1.3 times the sum of the covalent radii, which at a saddle can be a mere contact. Energies count from the surface before the step, with any arriving gas far away. An imaginary wavenumber is from DFT's curvature along a direction that the optimiser's model gave, so its size is a lower limit. Bader's charges are left out where their basins were doubtful, and on a slab with covalent bonds between like atoms, where their signs can mislead. Löwdin's are on another scale, and are too positive by the electrons that their orbitals miss, as their mean shows. Atoms' moments are Hirshfeld's. Where a molecule has no bound empty level, its LUMO is a state of its box. A d band's centre is taken from 10 eV below the Fermi level to 5 eV above. The dipole is the whole cell's, and is positive where its positive end is on top.", "in_order": [{"state": "the surface before the step", "is": "a minimum", "energy_eV": 0.0, "lengths_Å": {"Ti65–F70": 4.41, "Ti58–F70": 2.08, "Ti57–F70": 2.1, "Ti62–F70": 2.09}, "bonded_neighbours_Å": {"Ti57": "F72 2.09, F70 2.10, 9 Ti at 2.76 to 3.01", "Ti58": "F70 2.08, F67 2.19, 10 Ti at 2.81 to 3.12", "Ti62": "F70 2.09, F74 2.11, F76 2.13, 9 Ti at 2.76 to 3.09", "Ti65": "F67 2.00, F66 2.03, F68 2.06, Ti54 2.30, Ti50 3.08, Ti59 3.10, Ti58 3.12, Ti53 3.20, Ti55 3.28, Ti49 3.42", "F70": "Ti58 2.08, Ti62 2.09, Ti57 2.10"}, "loewdin_charges_e": {"Ti57": 0.47, "Ti58": 0.47, "Ti62": 0.62, "Ti65": 0.81, "F70": -0.5, "mean of all atoms": 0.14}, "moments_muB": {"cell": 20.23, "Ti57": -0.12, "Ti58": -0.21, "Ti62": -0.01, "Ti65": 0.84, "F70": -0.01}, "work_function_eV": 4.0, "d_band_centres_from_the_fermi_level_eV": {"Ti57": 0.98, "Ti58": 0.98, "Ti62": 0.94, "Ti65": 0.96}, "cell's_moment_by_method_muB": {"r²SCAN+rVV10": 20.2, "rev-vdW-DF2": 9.2, "RPBE": 16.0}, "dipole_e_Å": 0.07}, {"state": "the path's start", "is": "a minimum", "energy_eV": 0.0, "lengths_Å": {"Ti65–F70": 4.47, "Ti58–F70": 2.08, "Ti57–F70": 2.09, "Ti62–F70": 2.13}, "other_bonds_since_the_reactants": "Ti49–F66 formed, and Ti58–F67 parted"}, {"state": "the saddle", "is": "a saddle", "energy_eV": 0.87, "lengths_Å": {"Ti65–F70": 2.92, "Ti58–F70": 1.93, "Ti57–F70": 2.93, "Ti62–F70": 3.85}, "angles_deg": {"Ti58–F70–Ti65": 87, "Ti57–F70–Ti65": 141, "Ti62–F70–Ti65": 135}, "imaginary_wavenumber_per_cm": 91, "bonded_neighbours_Å": {"Ti57": "F72 2.07, 9 Ti at 2.75 to 3.04", "Ti58": "F70 1.93, 10 Ti at 2.76 to 3.41", "Ti62": "F74 2.04, F76 2.10, 9 Ti at 2.74 to 3.04", "Ti65": "F68 2.01, F66 2.04, F67 2.14, Ti54 2.30, Ti50 2.96, Ti49 3.01, Ti55 3.06, Ti53 3.20, Ti59 3.28, Ti58 3.41", "F70": "Ti58 1.93, Ti53 2.17"}, "loewdin_charges_e": {"Ti57": 0.36, "Ti58": 0.38, "Ti62": 0.48, "Ti65": 0.81, "F70": -0.52, "mean of all atoms": 0.14}, "moments_muB": {"cell": 18.55, "Ti57": -0.42, "Ti58": -0.32, "Ti62": -0.3, "Ti65": 0.89, "F70": -0.03}, "work_function_eV": 3.97, "dipole_e_Å": 0.09, "other_bonds_since_the_reactants": "Ti49–F66, Ti49–F67 and Ti53–F70 formed, and Ti58–F67 parted"}, {"state": "the path's end", "is": "a minimum", "energy_eV": 0.47, "lengths_Å": {"Ti65–F70": 2.08, "Ti58–F70": 2.06, "Ti57–F70": 3.5, "Ti62–F70": 4.33}, "bonded_neighbours_Å": {"Ti57": "F72 2.09, 9 Ti at 2.75 to 3.03", "Ti58": "F70 2.06, 10 Ti at 2.77 to 3.22", "Ti62": "F74 2.08, F76 2.11, 9 Ti at 2.75 to 3.09", "Ti65": "F66 1.98, F68 2.06, F67 2.07, F70 2.08, Ti54 2.30, Ti50 3.03, Ti53 3.04, Ti49 3.15, Ti58 3.22, Ti59 3.27, Ti55 3.31", "F70": "Ti58 2.06, Ti65 2.08, Ti53 2.26"}, "loewdin_charges_e": {"Ti57": 0.34, "Ti58": 0.36, "Ti62": 0.47, "Ti65": 0.94, "F70": -0.52, "mean of all atoms": 0.14}, "moments_muB": {"cell": 18.08, "Ti57": -0.63, "Ti58": -0.66, "Ti62": -0.27, "Ti65": 0.47, "F70": -0.03}, "work_function_eV": 4.02, "dipole_e_Å": 0.06, "other_bonds_since_the_reactants": "Ti49–F67 and Ti53–F70 formed, and Ti58–F67 parted"}, {"state": "the surface after the step", "is": "a minimum", "bonded_neighbours_Å": {"Ti57": "F72 2.07, 9 Ti at 2.74 to 2.97", "Ti58": "F74 2.04, 9 Ti at 2.72 to 2.98", "Ti62": "F75 2.11, F73 2.11, 9 Ti at 2.79 to 2.95"}, "loewdin_charges_e": {"Ti57": 0.33, "Ti58": 0.34, "Ti62": 0.47, "mean of all atoms": 0.15}, "moments_muB": {"cell": 13.78, "Ti57": -0.57, "Ti58": -0.72, "Ti62": -0.35}, "work_function_eV": 4.02, "cell's_moment_by_method_muB": {"r²SCAN+rVV10": 13.8, "rev-vdW-DF2": 9.9, "RPBE": 14.4}, "dipole_e_Å": 0.05}, {"state": "the leaving gas", "is": "a molecule of TiF₄", "lengths_Å": {"Ti65–F70": 1.75}, "bonded_neighbours_Å": {"Ti65": "F70 1.75, F67 1.75, F68 1.75, F66 1.75", "F70": "Ti65 1.75"}, "bader_charges_e": {"Ti65": 2.42, "F70": -0.61}, "loewdin_charges_e": {"Ti65": 1.72, "F70": -0.4, "mean of all atoms": 0.02}, "homo_lumo_gap_eV": {"r²SCAN+rVV10": 6.94}}]}, "structures": {"about": "Positions in Å of the reacting groups and the atoms that hold them, with the vacuum along +z. The minima and saddles are r²SCAN+rVV10's. The slab is periodic in its plane, so two bonded atoms may be printed a cell apart.", "the path's start": "Ti49 1.47 0.84 13.05; Ti50 0.08 3.38 13.10; Ti53 4.24 0.97 13.34; Ti54 3.08 3.32 12.25; Ti55 1.46 5.84 13.11; Ti57 7.27 0.86 12.91; Ti58 5.82 3.46 12.88; Ti59 4.36 5.84 13.08; Ti62 8.79 3.38 13.00; Ti65 2.83 3.43 14.54; F66 1.14 2.26 14.58; F67 3.70 1.70 15.12; F68 2.95 5.43 14.66; F70 7.20 2.55 14.15", "the saddle": "Ti49 1.55 0.94 13.24; Ti50 0.10 3.41 13.10; Ti53 4.35 0.98 13.25; Ti54 2.94 3.39 12.21; Ti55 1.47 5.85 13.10; Ti57 7.30 0.83 12.89; Ti58 5.74 3.43 12.96; Ti59 4.36 5.86 13.07; Ti62 8.78 3.39 12.96; Ti65 2.70 3.42 14.50; F66 0.93 2.44 14.70; F67 3.04 1.33 14.82; F68 2.99 5.41 14.66; F70 5.42 2.36 14.53", "the path's end": "Ti49 1.61 0.82 13.06; Ti50 0.16 3.43 13.22; Ti53 4.33 0.95 13.21; Ti54 2.83 3.34 12.20; Ti55 1.47 5.91 13.05; Ti57 7.32 0.85 12.88; Ti58 5.76 3.44 12.99; Ti59 4.37 5.87 13.07; Ti62 8.79 3.36 13.00; Ti65 2.91 3.31 14.50; F66 1.01 3.40 15.04; F67 2.75 1.27 14.76; F68 2.95 5.37 14.60; F70 4.86 2.61 14.65"}, "notes_on_the_results": {"doubts": ["This slab's lowest state is magnetic in r²SCAN+rVV10, and more weakly so in RPBE, which wasn't checked against a measurement."]}, "run_times": ["search for an adatom's site with the learned potential PET-MAD and D3(BJ), 2 runs (77 atoms): 371 to 443 s each on 16 vCPUs (AMD EPYC).", "r²SCAN+rVV10 relaxation, with the learned potential PET-MAD choosing the steps, 10 runs (72 to 77 atoms): 884 to 4,276 s each on 32 vCPUs (AMD EPYC, Intel Xeon).", "r²SCAN+rVV10 single point, with a search for lower electronic states, 13 runs (72 to 77 atoms): 516 to 3,141 s each on 32 vCPUs (AMD EPYC, AMD EPYC 9755, Intel Xeon).", "r²SCAN+rVV10 relaxations of a molecule in the DFT code, from several shapes and spins (5 atoms): 110 s on 8 vCPUs (AMD EPYC).", "starts for a second search with the learned potential PET-MAD and D3(BJ), 2 runs (77 atoms): 172 to 199 s each on 8 vCPUs (Intel Xeon).", "searches for saddles and their ends with a learned potential, and not DFT, 7 runs (77 atoms): 29 to 107 s each on one shared H100.", "single points on a second search's paths with the learned potential PET-MAD and D3(BJ), 2 runs (77 atoms): 39 to 40 s each on 4 vCPUs (Intel Xeon).", "search for the step's paths with the learned potential PET-MAD and D3(BJ), 2 runs (77 atoms): 1,145 to 2,621 s each on 16 vCPUs (Intel Xeon).", "r²SCAN+rVV10 search for saddles and their ends in the DFT code, with the learned potential PET-MAD choosing the steps (77 atoms): 10,752 s on 32 vCPUs (Intel Xeon).", "relaxations with the learned potential PET-MAD and D3(BJ) (72 atoms): 278 s on 8 vCPUs (AMD EPYC).", "r²SCAN+rVV10 relaxation of a molecule in the DFT code, with the learned potential PET-MAD choosing the steps, 2 runs (5 atoms): 62 s each on 8 vCPUs (Intel Xeon).", "r²SCAN+rVV10 single point of a molecule in the DFT code, with a search for lower electronic states, 2 runs (5 atoms): 76 to 80 s each on 8 vCPUs (Intel Xeon).", "rev-vdW-DF2 single point of a molecule in the DFT code, with a search for lower electronic states (5 atoms): 33 s on 8 vCPUs (Intel Xeon).", "RPBE single point of a molecule in the DFT code, with a search for lower electronic states (5 atoms): 22 s on 8 vCPUs (Intel Xeon).", "rev-vdW-DF2 single point, with a search for lower electronic states, 2 runs (77 atoms): 863 to 1,492 s each on 32 vCPUs (Intel Xeon).", "RPBE single point, with a search for lower electronic states, 2 runs (77 atoms): 258 to 515 s each on 32 vCPUs (AMD EPYC).", "rev-vdW-DF2 single points on 3 structures in the DFT code, with a search for lower electronic states (77 atoms): 4,248 s on 32 vCPUs (Intel Xeon).", "RPBE single points on 3 structures in the DFT code, with a search for lower electronic states (77 atoms): 1,007 s on 32 vCPUs (AMD EPYC).", "r²SCAN+rVV10 force constants by finite differences in the DFT code, 4 runs (72 to 77 atoms): 2,600 to 10,878 s each on 32 vCPUs (AMD EPYC, Intel Xeon).", "r²SCAN+rVV10 force constants by finite differences in the DFT code (5 atoms): 301 s on 8 vCPUs (Intel Xeon).", "relaxations with a learned potential, and not DFT (77 atoms): 1 s on one shared H100.", "r²SCAN+rVV10 rough relaxation of a proposed saddle across its mode in the DFT code, with the learned potential PET-MAD choosing the steps, 2 runs (77 atoms): 787 to 848 s each on 32 vCPUs (AMD EPYC 9755)."]}